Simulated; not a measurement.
{"formula": "Nb4CoP", "space_group": "P4/mcc", "property": "Raman spectrum", "method": {"name": "harmonic modes at Γ, from force constants by perturbation theory in r²SCAN", "program": "The DFT code, with our own scripts for the modes and their symmetries", "known_error": "In our tests on 8 metals, half of 23 measured Raman lines were met within 2.1%, but three were 13 to 15% off."}, "notes": ["Only a few kinds of bond are examined in naming a mode's motion, so it may also stretch others.", "The lines' areas aren't calculated.", "The k-points can move a metal's low modes far: in our tests a denser mesh raised one by half in one metal, and made a large imaginary one real in another.", "The remaining notes are on the crystal's structure and ground state.", "r²SCAN puts the magnetic metals Cr, Fe and Co too low in energy beside many of their compounds, so one that has been made can seem unstable, most of all where that element is among its competing phases."], "caution": "Some of these results are doubtful; see the notes after them.", "values": {"lines_allowed_by_symmetry": 10, "strongest_line_cm-1": null, "strongest_line_percent_of_area": null, "strongest_line_efficiency_1e-9_per_cm_per_sr": null, "total_efficiency_1e-9_per_cm_per_sr": null, "lines": [{"frequency_cm-1": 117, "symmetry": "Eg", "kinetic_energy_and_motion": "Nb 98%"}, {"frequency_cm-1": 163, "symmetry": "B2g", "kinetic_energy_and_motion": "Nb 100%"}, {"frequency_cm-1": 170, "symmetry": "Eg", "kinetic_energy_and_motion": "Nb 81%"}, {"frequency_cm-1": 176, "symmetry": "B1g", "kinetic_energy_and_motion": "Nb 100%"}, {"frequency_cm-1": 200, "symmetry": "A1g", "kinetic_energy_and_motion": "Nb 100%"}, {"frequency_cm-1": 219, "symmetry": "Eg", "kinetic_energy_and_motion": "Co 86%"}, {"frequency_cm-1": 219, "symmetry": "B1g", "kinetic_energy_and_motion": "Nb 100%"}, {"frequency_cm-1": 226, "symmetry": "B2g", "kinetic_energy_and_motion": "Nb 100%"}, {"frequency_cm-1": 229, "symmetry": "A1g", "kinetic_energy_and_motion": "Nb 100%"}, {"frequency_cm-1": 337, "symmetry": "Eg", "kinetic_energy_and_motion": "P 92%; stretches Nb–P"}], "optical_modes_by_where_symmetry_allows_them": {"Raman": "2A1g + 2B1g + 2B2g + 4Eg", "infrared": "2A2u + 5Eu", "neither Raman nor infrared": "A1u + 4A2g + B1u + B2u"}}, "structure": {"cell": {"a": 6.122, "c": 4.998}, "sites": [["Nb", "8m", 0.1576, 0.3339, 0], ["Co", "2a", 0, 0, 0.25], ["P", "2c", 0.5, 0.5, 0.25]], "relaxed_in": "r²SCAN", "starting_structure": "a measured one from the Crystallography Open Database"}, "ground_state": {"method": "r²SCAN", "program": "dft", "energy_above_hull_meV_per_atom": 74, "magnetic_order": "none"}, "notes_on_the_results": {"notes": ["In r²SCAN the crystal has no gap, so any laser would be in resonance.", "A separate calculation of its harmonic spectrum, by frozen waves, found no imaginary mode at its own wavevectors."]}, "run_times": {"this_property": ["r²SCAN DFPT Γ-point phonons with their ground state (12 atoms, 448 k-points): 13 min on 16 vCPUs (AMD EPYC)."]}}